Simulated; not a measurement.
{"formula": "MgIn2HfO6", "space_group": "R3", "property": "orbital make-up of the electronic states", "method": {"name": "r²SCAN, with Löwdin's projections of the states", "program": "our DFT code", "known_error": "In our tests on 61 crystals, our DFT code and VASP agreed within 0.05 eV on a centre and 1 point on a share nine times in ten, but another choice of orbitals often changes a share by 10 to 60% of itself, and typically moves a centre by 0.1 eV, or by 0.3 for an early metal's d and 0.7 for a metal's p."}, "notes": ["Our DFT code projects the states on free atoms' orbitals, made orthogonal by Löwdin's method, and our own script averages over energy, so counts and shares are approximate.", "A shell's centre is the mean energy of the middle 80% of its filled states, over all its element's atoms, and its marks are the means around their 10% and 90% points. Its count includes its share of the bonds, so a formally empty shell has one too.", "What a shell has below the lowest energy that is counted, as in the 2s bands of N, O and F, is left out, so its count can be short.", "Energies are from the valence-band top, and states are counted down to −12 eV, or −17 for In 5s. A shell may have gaps between its marks, so its centre is a mean and needn't be a level. Weight in a distant band can pull a mark far out, and the centre too.", "The shares of the highest filled and the lowest empty state are means over any states that are degenerate with them. Those within 0.3 eV can differ, since a flatter band nearby can outweigh that state.", "These states are calculated without spin–orbit coupling, which would split Hf 5d and In 5p.", "The remaining notes are on the crystal's structure and ground state.", "The gap in r²SCAN is typically 20 to 30% too narrow, by our tests."], "caution": "Some of these results are doubtful; see the notes after them.", "values": {"filled_shells": {"In 5s": {"electrons_per_atom": 0.5, "centre_eV": -4.54, "lower_mark_eV": -5.7, "upper_mark_eV": -2.2}, "In 5p": {"electrons_per_atom": 0.7, "centre_eV": -2.81, "lower_mark_eV": -4.2, "upper_mark_eV": -1.2}, "Hf 5d": {"electrons_per_atom": 1.7, "centre_eV": -2.93, "lower_mark_eV": -4.9, "upper_mark_eV": -1.2}, "O 2p": {"electrons_per_atom": 5.0, "centre_eV": -1.74, "lower_mark_eV": -4.0, "upper_mark_eV": -0.3}}, "shares_within_0.3_eV_of_the_valence_band_top_percent": {"O 2p": 95, "Hf 5d": 1, "In 5p": 1, "the rest": 3}, "shares_within_0.3_eV_of_the_conduction_band_bottom_percent": {"In 5s": 38, "O 2p": 15, "In 5p": 2, "Hf 5d": 1, "the rest": 44}, "shares_of_the_highest_filled_state_percent": {"O 2p": 96, "the rest": 3}, "shares_of_the_lowest_empty_state_percent": {"In 5s": 39, "O 2p": 13, "Hf 5d": 1, "the rest": 48}}, "structure": {"cell": {"a": 5.39, "c": 14.407}, "sites": [["Mg", "3a", 0, 0, 0], ["In", "3a", 0, 0, 0.2149], ["In", "3a", 0, 0, 0.7115], ["Hf", "3a", 0, 0, 0.5001], ["O", "9b", 0.0167, 0.7124, 0.6015], ["O", "9b", 0.0225, 0.3748, 0.7693]], "relaxed_in": "r²SCAN", "starting_structure": "a calculated one from the Alexandria database"}, "ground_state": {"method": "r²SCAN", "program": "our DFT code", "energy_above_hull_meV_per_atom": 59, "magnetic_order": "none"}, "notes_on_the_results": {"notes": ["The rest of the states lies in shells that aren't named, such as most elements' outer s, or in no orbital, as between the atoms. At the conduction-band bottom it is so large that the named shells are a poor description. Most metals' empty p shells aren't projected on, so their neighbours' counts and shares take in part of that weight."]}, "run_times": {"this_property": ["Our DFT code, r²SCAN single point with density of states (10 atoms, 6×6×6 k-mesh, 13×13×13 k-mesh for the density of states): 25 s on 16 vCPUs (AMD EPYC)."]}}